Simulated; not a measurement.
{"formula": "La4CoIr", "space_group": "Cmmm", "property": "magnetic ground state among collinear orders", "method": {"name": "r²SCAN", "program": "dft", "known_error": "On metals of V to Ni other than oxides and halides in our tests, it told rightly whether a magnet has a net moment or is an antiferromagnet in 82 of 96, made strong magnets' net moments 14% too large on average, and gave moments to 13 of 22 that have no magnetic order. Its competing phases and elements may have used any of our builds. Put on one zero, their energies agreed within 0.13 meV per atom in nine of ten, but about one magnetic run in fifty ended in another state."}, "notes": ["The values leave out spin–orbit coupling.", "r²SCAN puts the magnetic metals Cr, Fe and Co too low in energy beside many of their compounds, so one that has been made can seem unstable, most of all where that element is among its competing phases."], "values": {"magnetic_order": "none", "kind_of_order_is_decided_in_this_method": true, "net_moment_μB_per_formula_unit": 0.0}, "structure": {"cell": {"a": 9.4, "b": 9.773, "c": 4.206}, "sites": [["La", "4g", 0.316, 0, 0], ["La", "4j", 0, 0.1947, 0.5], ["Co", "2c", 0.5, 0, 0.5], ["Ir", "2a", 0, 0, 0]], "relaxed_in": "r²SCAN", "starting_structure": "a calculated one from the Alexandria database"}, "ground_state": {"method": "r²SCAN", "program": "dft", "energy_above_hull_meV_per_atom": 60}, "notes_on_the_results": {"notes": ["No lower state came from starting with parallel or opposed spins."]}}